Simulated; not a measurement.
{"formula": "LaCo5P3", "space_group": "Cmcm", "property": "magnetic ground state among collinear orders", "method": {"name": "r²SCAN", "program": "dft", "known_error": "On metals of V to Ni other than oxides and halides in our tests, it told rightly whether a magnet has a net moment or is an antiferromagnet in 82 of 96, made strong magnets' net moments 14% too large on average, and gave moments to 13 of 22 that have no magnetic order. Its competing phases and elements may have used one too. Put on one zero, their energies agreed within 0.13 meV per atom in nine of ten, but about one magnetic run in fifty ended in another state."}, "notes": ["The moments are spins alone, and a site's is that within a sphere whose radius is about 0.4 of its atom's shortest bond.", "A label such as Co1 counts that element's sites, in the structure's order.", "The polarisation is averaged over about 0.1 eV.", "Moments that are too large can reverse the polarisation's sign, as they do in iron.", "In our tests r²SCAN made most magnetic metals' net moments too large, a few by over half. A weak moment can be several times too large, and even a large one may not be real."], "caution": "Some of these results are doubtful; see the notes after them.", "structure": {"cell": {"a": 3.623, "b": 11.489, "c": 11.32}, "sites": [["La", "4c", 0, 0.1638, 0.25], ["Co", "4a", 0, 0, 0], ["Co", "8f", 0, 0.1968, 0.5671], ["Co", "8f", 0, 0.45, 0.1479], ["P", "4c", 0, 0.8826, 0.25], ["P", "8f", 0, 0.3817, 0.535]], "relaxed_in": "r²SCAN", "starting_structure": "a calculated one from the Materials Project"}, "values": {"magnetic_order": "ferromagnetic", "kind_of_order_is_decided_in_this_method": true, "net_moment_μB_per_formula_unit": 3.22, "magnetisation_T": 0.32, "site_moments_μB": {"La": -0.07, "Co1": 0.5, "Co2": 0.67, "Co3": 0.92}, "spin_polarisation_at_fermi_level_percent": 32, "list_of_orders": [{"order": "parallel spins", "energy_meV_per_magnetic_atom": 0}, {"order": "spins opposed in none of the Co3–Co3 pairs at 2.31 Å, none of the Co1–Co3 pairs at 2.53 Å, none of the Co2–Co3 pairs at 2.64 Å and all of the Co2–Co2 pairs at 2.66 Å", "energy_meV_per_magnetic_atom": 12.5}, {"order": "spins opposed in none of the Co3–Co3 pairs at 2.31 Å, half of the Co1–Co3 pairs at 2.53 Å, half of the Co2–Co3 pairs at 2.64 Å and half of the Co2–Co2 pairs at 2.66 Å", "energy_meV_per_magnetic_atom": 14.6}, {"order": "spins opposed in all of the Co3–Co3 pairs at 2.31 Å, none of the Co2–Co3 pairs at 2.64 Å and none of the Co2–Co2 pairs at 2.66 Å (0.3 to 0.6 μB on only 4/5 of the Co)", "energy_meV_per_magnetic_atom": 38}]}, "ground_state": {"method": "r²SCAN", "program": "dft", "energy_above_hull_meV_per_atom": 0}, "notes_on_the_results": {"notes": ["By their coarse meshes of k-points, the list's energies can be several meV off.", "Learned potentials relaxed some other structures of this formula and put them higher, and DFT didn't calculate them, so one may still be lower.", "This is the lowest state found from 28 collinear starts. The list's distances and energies, per Co, are from rougher runs with fewer k-points, on the structure relaxed from parallel spins. With the two compared states relaxed and with the full k-points, the best other state (spins opposed in half of the Co2–Co2 pairs at 2.66 Å) lies 6.4 meV per Co higher. The list leaves out further states, from +16.6 up."]}}